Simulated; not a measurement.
{"formula": "SnSb2Se5", "space_group": "P1", "property": "electronic permittivity and Born charges", "method": {"name": "HSE06 perturbation theory, with the ions held, on the structure from r²SCAN+rVV10", "program": "dft", "known_error": "In our tests of HSE06 on 19 crystals without moments, the electronic permittivity was typically 2% from the measured one, and at worst 35% too low."}, "notes": ["The indices and the reflectance, at normal incidence, hold well below the gap and above the vibrations, and the polarisability is by Clausius and Mossotti's relation. A single permittivity is a mean over directions, and the single index and the reflectance follow from the mean electronic permittivity. The principal indices are listed lowest first, and the birefringence is their spread.", "Tensors have x along a and y in the plane of a and b, and a Born tensor is that of the atom at its site's listed position, with a row for each direction of the field. An element's sites are numbered in the structure's order.", "The structure's stability wasn't tested in HSE06.", "The values leave out spin–orbit coupling.", "The remaining notes are on the crystal's structure and ground state.", "The gap in r²SCAN+rVV10 is typically 20 to 30% too narrow, by our tests."], "caution": "Some of these results are doubtful; see the notes after them.", "structure": {"cell": {"a": 6.834, "b": 6.534, "c": 7.131, "alpha": 118.77, "beta": 90.09, "gamma": 105.48}, "sites": [["Sn", "1a", 0, 0, 0], ["Sb", "1a", 0.1141, 0.8046, 0.3831], ["Sb", "1a", 0.4956, 0.9847, 0.8125], ["Se", "1a", 0.3415, 0.2327, 0.6982], ["Se", "1a", 0.3703, 0.1663, 0.1869], ["Se", "1a", 0.8129, 0.9282, 0.2848], ["Se", "1a", 0.8602, 0.2983, 0.9513], ["Se", "1a", 0.9429, 0.621, 0.6249]], "relaxed_in": "r²SCAN+rVV10", "starting_structure": "a calculated one from the Alexandria database"}, "values": {"electronic_permittivity": 6.6, "refractive_index": 2.57, "principal_refractive_indices": [2.281, 2.568, 2.826], "birefringence": 0.545, "reflectance_below_the_gap": 0.193, "electronic_polarisability_Å3_per_formula_unit": 41.3, "electronic_permittivity_tensor": [[6.55, 0.24, 0.64], [0.24, 5.93, -1.0], [0.64, -1.0, 7.31]], "born_charges_e": [{"site": "Sn", "mean": 2.81, "tensor": [[2.96, -1.12, 0.21], [0.04, 2.1, -1.15], [-0.71, -0.47, 3.38]]}, {"site": "Sb1", "mean": 2.83, "tensor": [[1.63, 0.99, 1.15], [0.04, 2.94, -0.17], [0.85, -1.04, 3.93]]}, {"site": "Sb2", "mean": 2.09, "tensor": [[3.57, 0.49, 0.02], [0.55, 1.0, -0.74], [0.78, -0.66, 1.69]]}, {"site": "Se1", "mean": -1.54, "tensor": [[-1.24, -0.07, -0.9], [0.14, -1.29, -0.06], [-1.02, 0.39, -2.09]]}, {"site": "Se2", "mean": -1.46, "tensor": [[-1.97, -0.15, 0.38], [-0.62, -0.82, 0.61], [0.64, 0.54, -1.58]]}, {"site": "Se3", "mean": -1.59, "tensor": [[-1.37, 0.32, -0.14], [0.48, -1.67, 0.74], [-0.36, 0.85, -1.73]]}, {"site": "Se4", "mean": -1.55, "tensor": [[-2.28, -0.31, -0.97], [-0.24, -1.27, -0.16], [-0.62, -0.32, -1.1]]}, {"site": "Se5", "mean": -1.59, "tensor": [[-1.29, -0.15, 0.25], [-0.4, -0.99, 0.93], [0.45, 0.7, -2.49]]}]}, "ground_state": {"method": "r²SCAN+rVV10", "program": "dft", "energy_above_hull_meV_per_atom": 107, "magnetic_order": "none"}, "notes_on_the_results": {"notes": ["Those differ slightly, which adds to the error of any difference between the runs, and can by itself fail a check.", "The field's first k-mesh was too coarse, so HSE06's response is from a finer one.", "Light that passes straight through the layers has indices of 2.524 and 2.820, which differ by 0.296."]}, "run_times": {"this_property": ["HSE06 single point (8 atoms, 3×3×3 k-mesh): 34 s on 16 vCPUs (Intel Xeon).", "HSE06 DFPT permittivity and Born charges with their ground state (8 atoms, 3×3×3 k-mesh): 10 min on 16 vCPUs (Intel Xeon).", "r²SCAN DFPT permittivity and Born charges with their ground state (8 atoms, 3×3×3 k-mesh): 86 s on 16 vCPUs (Intel Xeon).", "r²SCAN DFPT permittivity and Born charges with their ground state (8 atoms, 4×4×4 k-mesh, 6×6×6 k-mesh for the density and further k-points of its own for the field's response): 3.7 min on 16 vCPUs (Intel Xeon).", "HSE06 DFPT permittivity and Born charges with their ground state (8 atoms, 80 k-points, further k-points of its own for the field's response): 7.7 min on 32 vCPUs (Intel Xeon).", "Together these used 8.3 vCPU-hours."]}}